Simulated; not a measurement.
{"kind": "the pinning of a ferroelectric domain wall by a point defect", "material": "HfO₂", "phase": "the polar orthorhombic phase (Pca2₁), with its long axis a, its polar and spacer layers of oxygen stacked along b, and its polar axis c. Its non-polar parent is taken as the cubic fluorite", "condition": "a bulk crystal strained across its polar axis, by −1% in both directions, with c relaxed, as in a film", "wall": "180° wall on (010), with the tetragonal pattern kept and the polar layers in register", "domains": "B is A under the operation (−a,b,−c) about a cation's site of the cubic fluorite. The tetragonal pattern is the oxygen columns' alternating shift along a.", "route": "As the wall moves, each oxygen stays within its own tetrahedron of cations.", "defect": "a vacancy of O, with a charge of +2", "site": "at (0.25, 0.25, 0.25) of the non-polar parent's cell. The oxygen's site has 4 cation neighbours in A and 4 in B", "method": "Plane-wave PAW DFT at 0 K, with no applied field and no zero-point energy, in our DFT code, whose builds are named with the runs below. The main method is r²SCAN+rVV10, on whose forces the structures were relaxed. The periodic cell has 216 sites and two walls, and is 45 Å long. Its vectors are held at the clean cell's, midway through a step. The defect repeats every 7.3 Å along the wall, one to 53 Å², and every energy is for that area. A uniform background balances its charge, with no correction. Its images make a charged sheet, whose field can attract a wall that is more polarisable than a domain. One wall was put at 4 places, 5.0 Å apart. At each, the defect began on its own site, wherever the switching had carried that, and its diffusion wasn't searched. Deep in a domain the defect lies 14.9 Å or more from either wall. Each time DFT relaxed it, the learned potential PET-MAD then relaxed 11 shaken copies, and DFT tried the lowest other forms that it found, and those from the wall's other places, if any. PET-MAD also relaxed up to 18 starts each time with one nearby oxygen moved by about 1 Å. DFT tried up to three low forms from those, and any like forms from the other places, short of a hop, which lowered none of the structures. A wall's stated distance leaves out any slide or lean of under a fifth of a step. At its lowest place, the host's moves and any empty site count from a clean cell whose wall lies only about there, which can shift them by 0.1 Å or more. A climbing elastic band joins each place to the next. It began on the clean wall's path, and on another too where PET-MAD found a lower one from other orders of the moving rows. The values in r²SCAN, PBEsol, LDA and HSE06 are single points on the main method's structures, stretched to each one's own lattice, which tend to agree better than separate relaxations would. At this wall the LDA can favour the form halfway through a step, where it usually has no point. So its barriers, which count from a band's ends, can lie far under its highest climbs, as they did by 21 to 69% in three alloys that are rich in Zr. Our DFT code's energies are on a shifted 2×2×1 k-mesh, at a cutoff of 540 eV (510 in HSE06). Its search for lower electronic states was on for each of those points, which were closed shells, without spin.", "numerical_checks": "For 55 cases in AlN, GaN and ZnO, a cell of 1.5 or 2 times the area, with longer columns, changed 54 bindings by 0.012 eV on average (7% of their mean size, and 0.15 eV at most, though some under 0.04 eV rose by half or more), and one by 0.22 eV, or 46% (GaN's N vacancy with a charge of +3, which took another form in the wider cell). But the barrier through the defect, less the clean wall's, fell in 46 of the 47 that have one, on average by about 100% of its mean size, and in nine enough to change its sign. For three defects in PbTiO₃, at 2.25 times the area, those two changes were 27% and 87%. For six at HfO₂'s Pbca wall, at twice the area, they were 7% and 104%, and for a charged vacancy the second changed sign. At another of HfO₂'s (010) walls three bindings fell by 8 to 38%, most for a charged vacancy that had held the wall partway through a step. So barriers, and such bindings, hold only for the cell that is named. Other walls of fluorites, and the niobates, hadn't been compared so. In 16 cases VASP's bindings on the same structures differed by 4% on average. Three times as many shaken copies changed none of 15 defects in AlN, HfO₂ and PbTiO₃ by over 1 meV, but shakes can miss a lower form altogether. Only fluorites can have had such starts, and the method says if they did. ", "series": ["The 180° wall on (010), with the tetragonal pattern kept and the polar layers in register, moving so that each oxygen stays within its own tetrahedron of cations, in HfO₂, a bulk crystal strained across its polar axis, by −1% in both directions, with c relaxed, as in a film, with a defect at (0.25, 0.25, 0.25) of the non-polar parent's cell, in a supercell of 216 sites, changing the defect", "The 180° wall on (010), with the tetragonal pattern kept and the polar layers in register, moving so that each oxygen stays within its own tetrahedron of cations, in HfO₂, with a vacancy of O, with a charge of +2, at (0.25, 0.25, 0.25) of the non-polar parent's cell, changing the biaxial strain"], "lab_check": "No measured wall energy, barrier or binding energy was found for HfO₂ or ZrO₂, so these values are unchecked. Of the first twelve 180° walls calculated in Hf₀.₅Zr₀.₅O₂, the main method's lowest is the one that is locally Pbca, which is the one that has been imaged (PMC8814215). That is a weak test, since earlier calculations agree. A preprint's line scans find more La at two of HfO₂'s walls than in the domains (arXiv:2603.15041), and our mark, set beforehand, was that La paired with a vacancy binds by over 0.05 eV at more than half of the walls. It does so at four of the six that were calculated, one of them by only 0.07 eV, and the other two give no binding, since the vacancy hops. That too is weak, as it tests only a sign, and our rule for telling a hop was settled after those runs.", "doubts": ["Some of these results are doubtful; see the notes after them."], "frame": "The wall lies in the xy plane, with the domain A above it and B below, and a step moves it upwards, so that B grows. From the non-polar parent, A's cations are shifted against its anions towards +x, and B's towards −x, and at a 90° wall both towards +z as well. A row is a line of atoms along x.", "meanings": "The binding energy is how far the lowest of the wall's places lies below the defect deep in the domain that it prefers. It's about zero or negative for a defect that repels the wall. It's counted from the named site, and another may be far lower even in a domain. The highest climb is the largest rise from any place to a later one as the wall passes, where steps beyond those calculated are taken to have the clean barrier.", "binding_energy_eV": {"r²SCAN+rVV10": 0.891, "r²SCAN": 0.81, "PBEsol": 0.85, "LDA": 0.973, "HSE06": 0.824}, "energy_deep_in_B_less_that_deep_in_A_eV": {"r²SCAN+rVV10": 0.0, "r²SCAN": 0.0, "PBEsol": 0.001, "LDA": 0.003, "HSE06": 0.002}, "clean_wall's_barrier_eV": {"r²SCAN+rVV10": 0.213, "r²SCAN": 0.235, "PBEsol": 0.182, "LDA": 0.128, "HSE06": 0.193}, "highest_climb_to_pass_the_defect_upwards_and_downwards_eV": {"r²SCAN+rVV10": [1.103, 1.103], "r²SCAN": [1.045, 1.045], "PBEsol": [1.033, 1.032], "LDA": [1.104, 1.101], "HSE06": [1.019, 1.017]}, "as_the_wall_passes": {"energies_eV": {"r²SCAN+rVV10": [0.0, -0.891, -0.873, -0.879, -0.868, -0.884, -0.11, -0.119, 0.0], "r²SCAN": [0.0, -0.807, -0.797, -0.81, -0.792, -0.799, -0.087, -0.096, 0.0], "PBEsol": [0.0, -0.85, -0.832, -0.835, -0.827, -0.843, -0.137, -0.142, 0.001], "LDA": [0.0, -0.973, -0.941, -0.933, -0.938, -0.967, -0.211, -0.21, 0.003], "HSE06": [0.0, -0.824, -0.807, -0.805, -0.803, -0.815, -0.133, -0.132, 0.002]}}, "in_r²SCAN+rVV10": {"clean_wall_energy_mJ_per_m2": 465, "single_domain": {"lattice_Å": {"a": 5.179, "b": 4.967, "c": 5.076}, "tensile_stress_GPa": {"a": -5.3, "b": -5.1, "c": 0.0}, "change_of_polarisation_as_the_wall_passes_by_Berry_phases_µC_per_cm2": 114.3}, "deep_in_A": {"a vacancy of O": {"distances_of_the_nearest_counter_ions_from_the_empty_site_Å": [2.05, 2.32, 2.46, 2.64]}, "furthest_move_of_a_host_atom": "Hf, by 0.49 Å"}, "deep_in_B": {"a vacancy of O": {"distances_of_the_nearest_counter_ions_from_the_empty_site_Å": [2.05, 2.32, 2.46, 2.64]}, "furthest_move_of_a_host_atom": "Hf, by 0.49 Å"}, "at_the_lowest_of_the_wall's_places": {"a vacancy of O": {"distances_of_the_nearest_counter_ions_from_the_empty_site_Å": [2.12, 2.33, 2.49, 2.54]}, "furthest_move_of_a_host_atom": "O, by 0.47 Å"}}, "from_the_last_filled_level_to_the_first_empty_one_on_the_k-mesh_deep_in_A_deep_in_B_and_at_the_lowest_place_eV": {"about": "The charged sheet bends the bands across this cell, which can narrow these by 1 eV or more, and in a squat cell its images can widen them. So they're neither the crystal's gap nor a lone defect's level.", "r²SCAN+rVV10": [3.12, 3.09, 3.22], "HSE06": [4.06, 4.03, 4.18], "with_the_walls_and_no_defect": {"r²SCAN+rVV10": 5.06, "HSE06": 6.19}}, "structure_in_r²SCAN+rVV10": {"about": "The atoms within 3.9 Å of the defect at the lowest of the wall's places, in Å from it.", "atoms": ["Hf 1.207 -1.195 1.264", "O 2.100 0.423 0.160", "O -0.093 0.386 -2.185", "Hf -1.292 -1.239 -1.495", "O -2.334 0.371 -0.104", "O -0.044 2.406 -0.121", "Hf 1.397 1.528 -1.392", "O -0.241 0.604 2.442", "O -0.023 -2.526 -0.165", "Hf -1.444 1.690 1.223", "O -0.591 -1.850 2.073", "O 2.521 -2.096 -0.102", "O 0.214 -2.187 -2.574", "O -2.602 -2.168 -0.181", "O 2.191 -0.313 2.748", "O 2.552 -0.086 -2.481", "O -2.537 -0.096 -2.654", "O 2.047 2.301 2.172"]}, "notes_on_the_results": {"doubts": ["From 2 of its places all or part of the flat wall leant or moved, as it relaxed or in the search for lower forms.", "At its lowest place the wall is partway through a step. Holding it there costs more for a larger area, so the binding depends on the defects' spacing."]}, "run_times": ["r²SCAN+rVV10 relaxation of the unit cell in our DFT code, with starts or steps proposed by the learned potential PET-MAD, and its Berry phases, 2 runs (12 atoms): 73 to 95 s each on 8 vCPUs (AMD EPYC).", "r²SCAN+rVV10 relaxations and elastic bands of a clean wall in our DFT code, with starts or steps proposed by the learned potential PET-MAD and a rough term for long-range fields (108 atoms): 9,140 s on 16 vCPUs (Intel Xeon).", "r²SCAN+rVV10 single points in our DFT code, with a search for lower electronic states, 3 runs (108 to 216 atoms): 713 to 2,267 s each on 16 vCPUs (AMD EPYC, Intel Xeon).", "r²SCAN+rVV10 relaxations and elastic bands of the clean wall in the defect's cell, in our DFT code, with starts or steps proposed by the learned potential PET-MAD (216 atoms): 5,732 s on 32 vCPUs (Intel Xeon).", "r²SCAN+rVV10 relaxations of the defect with the wall at one place, in our DFT code, with starts or steps proposed by the learned potential PET-MAD, 6 runs (215 atoms): 753 to 1,150 s each on 16 vCPUs (AMD EPYC, Intel Xeon).", "r²SCAN+rVV10 relaxations in our DFT code, where the defect's forms at the wall's places differed, from each other's (215 atoms): 2,371 s on 16 vCPUs (Intel Xeon).", "a search by the learned potential PET-MAD for forms of the defect with one anion moved far, and r²SCAN+rVV10 relaxations in our DFT code of any low ones, 6 runs: 243 to 434 s each on 16 vCPUs (AMD EPYC, Intel Xeon).", "r²SCAN+rVV10 elastic bands of one step of the wall, in our DFT code, with starts or steps proposed by the learned potential PET-MAD, 3 runs (215 atoms): 3,212 to 4,750 s each on 16 vCPUs (AMD EPYC, Intel Xeon).", "r²SCAN relaxation of the unit cell in our DFT code, with starts or steps proposed by the learned potential PET-MAD, and its Berry phases, 2 runs (12 atoms): 61 to 95 s each on 8 vCPUs (AMD EPYC).", "r²SCAN single points in our DFT code, with a search for lower electronic states, 2 runs (215 to 216 atoms): 1,873 to 2,771 s each on 16 vCPUs (AMD EPYC).", "PBEsol relaxation of the unit cell in our DFT code, with starts or steps proposed by the learned potential PET-MAD, and its Berry phases, 2 runs (12 atoms): 63 to 70 s each on 8 vCPUs (AMD EPYC).", "PBEsol single points in our DFT code, with a search for lower electronic states, 2 runs (215 to 216 atoms): 318 to 712 s each on 16 vCPUs (AMD EPYC).", "LDA relaxation of the unit cell in our DFT code, with starts or steps proposed by the learned potential PET-MAD, and its Berry phases, 2 runs (12 atoms): 55 to 97 s each on 8 vCPUs (AMD EPYC).", "LDA single points in our DFT code, with a search for lower electronic states, 2 runs (215 to 216 atoms): 681 to 1,158 s each on 16 vCPUs (AMD EPYC, Intel Xeon).", "HSE06 relaxation of the unit cell in our DFT code, with starts or steps proposed by the learned potential PET-MAD, 2 runs (12 atoms): 63 to 91 s each on 8 vCPUs (AMD EPYC).", "HSE06 single points in our DFT code, with a search for lower electronic states (216 atoms): 6,193 s on 32 vCPUs (Intel Xeon).", "HSE06 single points in our DFT code, with a search for lower electronic states (215 atoms): 306 s on one H100."]}